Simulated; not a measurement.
{"formula": "Al2O3", "space_group": "C2/m", "property": "large polarons", "method": {"name": "r²SCAN, by Fröhlich's model and Feynman's solution of it, from the band masses, the Born charges and the vibrations at Γ", "program": "dft", "known_error": "In our tests on six simple semiconductors and halides, the electrons' coupling lay within 20% of the value that follows from measurements in five (listed by Devreese, arXiv:cond-mat/0004497) and was half of it in CuCl (whose measured phonon we took from memory), and holes, edges of d or f bands and compounds of Pb, Bi or Po weren't tested."}, "notes": ["Masses are in electron masses, at the polar phonons' energy from each band edge, and α is the Fröhlich coupling. The model leaves out short-range forces, which can trap a carrier whatever its α.", "The remaining notes are on the crystal's structure and ground state.", "A crystal with this formula and space group has been made, but this one began from another, predicted structure, and needn't have the same arrangement of atoms.", "The gap in r²SCAN is typically 20 to 30% too narrow, by our tests."], "values": {"electron_frohlich_coupling": 1.61, "electron_polaron_binding_meV": 167, "electron_polaron_mass_m_e": 0.55, "hole_frohlich_coupling": 7.72, "hole_polaron_binding_meV": null, "hole_polaron_mass_m_e": null, "mean_longitudinal_polar_phonon_meV": 102}, "structure": {"cell": {"a": 9.663, "b": 5.623, "c": 13.546, "beta": 90.57}, "sites": [["Al", "4e", 0.25, 0.25, 0], ["Al", "4i", 0.0027, 0, 0.1224], ["Al", "4i", 0.1664, 0, 0.6609], ["Al", "4i", 0.3246, 0, 0.2072], ["Al", "4i", 0.3329, 0, 0.4528], ["Al", "4i", 0.348, 0, 0.8396], ["Al", "8j", 0.0791, 0.2445, 0.34], ["O", "4i", 0.0037, 0, 0.7418], ["O", "4i", 0.1638, 0, 0.4063], ["O", "4i", 0.177, 0, 0.9165], ["O", "4i", 0.3211, 0, 0.0791], ["O", "4i", 0.3361, 0, 0.5874], ["O", "4i", 0.4945, 0, 0.7475], ["O", "8j", 0.0846, 0.2477, 0.5938], ["O", "8j", 0.0953, 0.2509, 0.0862], ["O", "8j", 0.2394, 0.2711, 0.2544]], "relaxed_in": "r²SCAN", "starting_structure": "a calculated one from the Alexandria database"}, "ground_state": {"method": "r²SCAN", "program": "dft", "energy_above_hull_meV_per_atom": 53, "magnetic_order": "none"}, "notes_on_the_results": {"notes": ["ε∞ is 2.98 and ε₀ is 8.43, and 1/ε∞ − 1/ε₀, as a mean over directions, is 0.216. The longitudinal polar modes that screen most lie between 74 and 117 meV.", "Electrons: the conductivity mass is 0.41, and α uses ⟨√m⟩² = 0.41. Summed over the polar modes, α is 1.61, and with a mean phonon of 102 meV the length √(ħ/2mω) is 9.6 Å. The polaron is bound by 167 meV, and its mass is 0.55.", "Holes: the conductivity mass is 3.2, and α uses ⟨√m⟩² = 9.4. Summed over the polar modes, α is 7.72, and with a mean phonon of 102 meV the length √(ħ/2mω) is 2.0 Å. The polaron is bound by 939 meV, and its mass is 750. With the band's anisotropy, the coupling is taken to add to the polaron's mass as α = 11.57 would in a round band. By direction and band, the masses run from about 1.3 to 78 or more, so one mass stands for them only roughly. The polaron's binding and mass count as no value, since so strongly coupled a carrier may well trap itself and hop, which a large polaron's model doesn't describe.", "The remaining notes are on the crystal's structure and ground state.", "The crystal lies 53 meV per atom above another structure of this formula, a measured one (COD 2300448) in space group R-3c."]}, "run_times": {"this_property": ["r²SCAN DFPT Γ-point phonons, permittivity and Born charges with their ground state (40 atoms, 32 k-points, further k-points of its own for the field's response): 59 s on 16 vCPUs (AMD EPYC).", "r²SCAN single point with band energies, 2 runs (40 atoms, 32 k-points, bands at 105 k-points): 28 to 29 s each on 16 vCPUs (AMD EPYC).", "Together these used 31 vCPU-minutes."]}}